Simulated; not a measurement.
{"formula": "RbTbSe2", "space_group": "R-3m", "property": "the band gap in LAK, TASK, mTASK or HLE17, semilocal stand-ins for a hybrid", "method": {"name": "a meta-GGA made for gaps, starting from the crystal as relaxed in r²SCAN+rVV10", "program": "VASP 6.6.1", "settings": {"functional": "TASK"}, "run_in": "TASK", "in_general": "Each meta-GGA is self-consistent on the ground state's structure and magnetic order, without spin–orbit coupling. In our tests against measured gaps, mean errors for s–p semiconductors and wide-gap insulators were: TASK +0.1 and −0.5 eV, mTASK +0.4 and +0.5, LAK −0.2 and −2.4, HLE17 −0.3 and −1.7, and r²SCAN −0.6 and −2.5. All were low for oxides with empty d shells, and TASK averaged −0.7 in oxides and fluorides. VASP gives the levels, and our own scripts find the band edges. Any check in GPAW calls Libxc through a wrapper of our own for LAK and HLE17, and makes some of its PAW files afresh.", "caveats": ["Our PAW files hold the 4f electrons of Tb in the core, as those of a trivalent ion, so its 4f moments and levels are left out unless a method treats that shell by name."]}, "values": {"band_gap_in_TASK_in_eV": 3.26, "excess_of_the_least_direct_gap_over_the_band_gap_in_TASK_in_eV": 0.76}, "structure": {"cell": {"a": 4.207, "c": 23.691}, "sites": [["Rb", "3a", 0, 0, 0], ["Tb", "3b", 0, 0, 0.5], ["Se", "6c", 0, 0, 0.2327]], "relaxed_in": "r²SCAN+rVV10", "starting_structure": "a measured one from the Crystallography Open Database"}, "notes_on_the_results": {"notes": ["Band gap in TASK, by VASP, on the structure that r²SCAN+rVV10 gave: 3.26 eV, indirect, from Γ to the zone-boundary point k = (0, 0.5, 1). The least direct gap is 4.02 eV, at the zone-boundary point k = (0, 0.5, 1). Here k is in the reciprocal axes of the conventional cell.", "Band gap in r²SCAN+rVV10 itself, by our DFT code in the ground state: 2.21 eV, indirect, from Γ to the zone-boundary point k = (0, 0.5, 1)."]}, "run_times": {"this_calculation": ["VASP, TASK ground state and band-edge search (4 atoms, 100 k-points): 47 s on 16 vCPUs (AMD EPYC)."]}}